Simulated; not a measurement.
{"formula": "K3Ta2AsSe11", "space_group": "Cc", "property": "relaxed structure and ground state", "method": {"name": "r²SCAN", "program": "ABINIT 10.8.3", "in_general": "The crystal is relaxed with density functional theory in ABINIT, a plane-wave PAW code, using r²SCAN, a meta-GGA functional, with spin. DFT starts from a learned potential's guess (PET-MAD or PET-OMat) where that lies near the starting structure, and from the starting structure too where the guess goes far. A few collinear magnetic orders are tried wherever a moment survives, and the relaxation keeps the starting symmetry unless such an order lowers it. All this is at 0 K, for perfectly ordered crystals, without zero-point energy, spin–orbit coupling, a Hubbard U or long-range dispersion forces. ABINIT's PAW files are the JTH set, which was made with PBE."}, "structure": {"cell": {"a": 15.061, "b": 13.208, "c": 10.045, "beta": 99.93}, "sites": [["K", "4a", 0, 0.067, 0], ["K", "4a", 0.1172, 0.4148, 0.7584], ["K", "4a", 0.2443, 0.0729, 0.6595], ["Ta", "4a", 0.1993, 0.2287, 0.2741], ["Ta", "4a", 0.3845, 0.2935, 0.0905], ["As", "4a", 0.4618, 0.1527, 0.8222], ["Se", "4a", 0.036, 0.1683, 0.6771], ["Se", "4a", 0.0889, 0.3067, 0.0753], ["Se", "4a", 0.1174, 0.3475, 0.4264], ["Se", "4a", 0.1306, 0.0776, 0.3297], ["Se", "4a", 0.2063, 0.2023, 0.0169], ["Se", "4a", 0.2996, 0.4617, 0.0272], ["Se", "4a", 0.3063, 0.4044, 0.2507], ["Se", "4a", 0.329, 0.251, 0.4823], ["Se", "4a", 0.368, 0.1607, 0.2963], ["Se", "4a", 0.3953, 0.3153, 0.8342], ["Se", "4a", 0.3978, 0.0982, 0.0177]], "relaxed_in": "r²SCAN", "starting_structure": "a measured one from the Crystallography Open Database", "before_relaxation": {"space_group": "Cc", "cell": {"a": 14.924, "b": 12.938, "c": 9.943, "beta": 100.32}, "sites": [["K", "4a", 0, 0.0675, 0], ["K", "4a", 0.1196, 0.4193, 0.7515], ["K", "4a", 0.2468, 0.0768, 0.6657], ["Ta", "4a", 0.2014, 0.2274, 0.272], ["Ta", "4a", 0.3861, 0.2904, 0.0871], ["As", "4a", 0.4651, 0.1494, 0.818], ["Se", "4a", 0.0383, 0.1704, 0.6733], ["Se", "4a", 0.0902, 0.3098, 0.0718], ["Se", "4a", 0.1208, 0.3481, 0.4265], ["Se", "4a", 0.1297, 0.0765, 0.3289], ["Se", "4a", 0.2062, 0.2015, 0.0126], ["Se", "4a", 0.3006, 0.4625, 0.0241], ["Se", "4a", 0.3089, 0.4046, 0.2488], ["Se", "4a", 0.3337, 0.2471, 0.4821], ["Se", "4a", 0.3703, 0.1554, 0.2944], ["Se", "4a", 0.3952, 0.3136, 0.828], ["Se", "4a", 0.4006, 0.0925, 0.0125]]}}, "values": {"volume_Å3_per_atom": 28.95, "density_g_per_cm3": 4.8, "formation_energy_eV_per_atom": -0.855, "band_gap_eV": 1.47, "least_direct_gap_eV": 1.53, "magnetic_order": "none"}, "measured": ["Measured at an unlisted temperature: a = 14.924 Å, b = 12.938 Å, c = 9.943 Å and β = 100.32° (Do and Kanatzidis, Journal of Alloys and Compounds 381, 41, 2004; COD 1536479). The relaxed volume is 4.2% larger. In the measured cell, the relaxed fractional coordinates put every atom within 0.10 Å of its measured place."], "notes_on_the_results": {"notes": ["Relaxed K₃Ta₂AsSe₁₁: space group Cc, 34 atoms in the primitive cell, 28.95 Å³ per atom, 4.80 g/cm³", "Neighbours: K1 has 10 Se at 3.38 to 3.93 Å [1 more Se at 4.24 Å]. K2 has 12 Se at 3.45 to 4.33 Å and 1 As at 4.03 Å [1 more As at 4.68 Å]. K3 has 10 Se at 3.29 to 4.14 Å and 1 As at 3.56 Å [2 more Se at 4.52 to 4.55 Å]. Ta1 has 7 Se at 2.36 to 2.86 Å [distorted TaSe₇ pentagonal bipyramid]. Ta2 has 7 Se at 2.35 to 2.92 Å [distorted TaSe₇ pentagonal bipyramid]. As has 3 Se (1 at 2.38, 1 at 2.40 and 1 at 2.44 Å) and 2 K at 3.56 and 4.03 Å. Se1 and Se4 have 1 Ta at 2.35 to 2.36 Å and 4 K at 3.29 to 3.63 Å. Se2 has 1 Se at 2.39 Å, 1 Ta at 2.58 Å (Se–Se–Ta 64°) and 3 K (1 at 3.47, 1 at 3.58 and 1 at 4.10 Å). Se3 has 1 As at 2.40 Å, 1 Ta at 2.64 Å (As–Se–Ta 105°) and 2 K at 3.45 and 3.56 Å. Se5 has 1 Se at 2.39 Å, 2 Ta at 2.63 and 2.92 Å and 4 K at 3.56 to 4.11 Å. Se6 and Se8 have 1 Se at 2.35 to 2.37 Å, 1 Ta at 2.59 to 2.62 Å (Se–Se–Ta 63 to 64°) and 2 K at 3.33 to 3.56 Å. Se7 and Se9 have 1 Se at 2.35 to 2.37 Å, 2 Ta at 2.60 to 2.86 Å and 2 K at 3.52 to 3.96 Å. Se10 has 1 As at 2.38 Å, 1 Ta at 2.62 Å (As–Se–Ta 93°) and 1 K at 3.93 Å. Se11 has 1 As at 2.44 Å, 1 Ta at 2.70 Å (As–Se–Ta 90°) and 3 K (1 at 3.69, 1 at 3.75 and 1 at 3.94 Å). The shortest Ta–Ta distance is 3.70 Å.", "Formation energy: −0.855 eV per atom, from bcc K (space group Im-3m), bcc Ta (space group Im-3m), black As (space group Cmce, not its usual form) and trigonal Se (space group P3_121).", "Magnetism: no moments survive from a start with parallel spins.", "Band gap (r²SCAN): 1.47 eV, indirect, from a point near k = (0, 0.67, 0) to a point near k = (0.84, 0.05, −0.57). The least direct gap is 1.53 eV, at a point near k = (0.73, 0.02, −0.57). Here k is in the reciprocal axes of the conventional cell."]}, "run_times": {"this_calculation": ["The learned potential PET-MAD, first guess at the structure, which DFT may not use (34 atoms): 11 s on 4 vCPUs (Intel Xeon).", "ABINIT, r²SCAN single point, 2 runs (34 atoms): 13 min (24 k-points) and 14 min (9 k-points, spin-polarised, light settings) on 16 vCPUs (Intel Xeon).", "The learned potential PET-OMat, finite-difference Hessian to precondition DFT's relaxation (34 atoms): 14 s on 4 vCPUs (Intel Xeon).", "ABINIT, r²SCAN relaxation (34 atoms, 9 k-points, 5 steps): 45 min on 16 vCPUs (Intel Xeon).", "ABINIT, r²SCAN single point with band energies (34 atoms, 12 k-points, bands at 211 k-points): 80 min on 16 vCPUs (AMD EPYC).", "Together these used 40 vCPU-hours."]}}